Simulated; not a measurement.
{"formula": "C19H14F3N3", "space_group": "P-1", "property": "effective masses", "method": {"name": "r²SCAN+rVV10 without spin–orbit coupling or phonons, as the bare bands' conductivity masses, averaged over each edge's carriers at 300 K", "program": "The DFT code and BoltzTraP2 26.3.1"}, "notes": ["A carrier's mass is the harmonic mean over directions.", "The distance to the next band is the least at one k-point, among the states within 0.1 eV of the edge.", "A density-of-states mass gives the effective density of states at 300 K, and can lie under the conductivity mass where a band isn't parabolic.", "Values are capped at 50 mₑ. A heavier mass is only rough, and the interpolation's noise can make it far too light.", "Coordinates of k are in the reciprocal axes of the conventional cell.", "The remaining notes are on the crystal's structure and ground state.", "In a crystal of molecules, the gap in r²SCAN+rVV10 was typically 35 to 45% narrower than by G₀W₀ in our tests."], "values": {"electron_mass_mₑ": 8.9, "electron_masses_by_direction_mₑ": {"at 7° from a": 4.3, "at 9° from the normal to the ab plane": 13, "at 11° from the normal to the ac plane": 41}, "electron_density_of_states_mass_mₑ": 6.2, "effective_density_of_conduction_states_at_300_K_per_cm3": 3.9e+20, "conduction_bottom_at": "zone-boundary point k = (0.5, 0, 0.5)", "distance_to_the_next_conduction_band_eV": 0.22, "hole_mass_mₑ": 17, "hole_masses_by_direction_mₑ": {"at 14° from [1−1−1]": 8.3, "at 11° from [11−1]": 19, "at 14° from [1−11]": "over 50"}, "hole_density_of_states_mass_mₑ": 9.4, "effective_density_of_valence_states_at_300_K_per_cm3": 7.3e+20, "valence_top_at": "zone-boundary point k = (0, 0, 0.5)", "distance_to_the_next_valence_band_eV": 0.06}, "structure": {"cell": {"a": 8.72, "b": 10.372, "c": 9.949, "alpha": 66.61, "beta": 63.42, "gamma": 71.37}, "sites": [["C", "2i", -0.0087, 0.2657, 0.0413], ["C", "2i", 0.029, 0.8008, 0.1546], ["C", "2i", 0.0343, 0.8809, 0.3512], ["C", "2i", 0.1012, 0.7197, 0.0481], ["C", "2i", 0.1098, 0.7975, 0.2535], ["C", "2i", 0.1261, 0.0277, 0.6452], ["C", "2i", 0.1325, 0.1079, 0.8415], ["C", "2i", 0.1244, 0.566, 0.6506], ["C", "2i", 0.1495, 0.1721, 0.0246], ["C", "2i", 0.2712, 0.6196, 0.0324], ["C", "2i", 0.2509, 0.4203, 0.4622], ["C", "2i", 0.2562, 0.1614, 0.1146], ["C", "2i", 0.255, 0.4507, 0.585], ["C", "2i", 0.3553, 0.9273, 0.7169], ["C", "2i", 0.3622, 0.8732, 0.6073], ["C", "2i", 0.3736, 0.3149, 0.3993], ["C", "2i", 0.3857, 0.3708, 0.6446], ["C", "2i", 0.4923, 0.7354, 0.4162], ["C", "2i", 0.4951, 0.7643, 0.5411], ["H", "2i", 0.0606, 0.6756, 0.8744], ["H", "2i", 0.0314, 0.6183, 0.5918], ["H", "2i", 0.0942, 0.8829, 0.4253], ["H", "2i", 0.0519, 0.5229, 0.7765], ["H", "2i", 0.1502, 0.4816, 0.4146], ["H", "2i", 0.1882, 0.6485, 0.6361], ["H", "2i", 0.2341, 0.7286, 0.2486], ["H", "2i", 0.2599, 0.5289, 0.1394], ["H", "2i", 0.3141, 0.5785, 0.9336], ["H", "2i", 0.3724, 0.672, 0.014], ["H", "2i", 0.3674, 0.294, 0.3035], ["H", "2i", 0.3931, 0.7984, 0.3674], ["H", "2i", 0.3916, 0.3925, 0.7402], ["H", "2i", 0.4418, 0.9099, 0.7751], ["N", "2i", 0.2049, 0.0252, 0.741], ["N", "2i", 0.2203, 0.9359, 0.5639], ["N", "2i", 0.2205, 0.0933, 0.9279], ["F", "2i", 0.1557, 0.1873, 0.2532], ["F", "2i", 0.3591, 0.0356, 0.1417], ["F", "2i", 0.3624, 0.2617, 0.0319]], "relaxed_in": "r²SCAN+rVV10", "starting_structure": "a measured one from the Crystallography Open Database"}, "ground_state": {"method": "r²SCAN+rVV10", "program": "dft", "energy_above_hull_meV_per_atom": 262, "magnetic_order": "none"}, "notes_on_the_results": {"notes": ["Holes, whose edge lies at the zone-boundary point k = (0, 0, 0.5): 8.32 mₑ at 14° from [1−1−1], 18.7 at 11° from [11−1] and 200 at 14° from [1−11], with a harmonic mean of 16.8. Their density-of-states mass, with all bands and valleys, is 9.43 mₑ. At the edge's own wavevector, the next band lies 0.23 eV lower. Among the states within 0.1 eV of the edge, that vertical distance falls to about 0.06 eV.", "The remaining notes are on the crystal's structure and ground state.", "Its volume ends 9% smaller than in the measured structure from which it began. The calculation leaves out thermal and zero-point expansion."], "on_the_method": {"known_error": "We have no test on crystals of molecules or on bands as narrow as its electrons' and holes', whose masses depend strongly on the functional, and whose real carriers often hop as small polarons."}}, "run_times": {"this_property": ["r²SCAN+rVV10 single point with band energies, 4 runs (78 atoms, 12 k-points): from 30 s (bands at 42 k-points) to 2.0 min (bands at 320 k-points) on 16 vCPUs (Intel Xeon), summing to 6.2 min.", "BoltzTraP2, band interpolation and Boltzmann transport (78 atoms, 4 bands, 255 irreducible k-points): 2 s on 4 vCPUs (AMD EPYC).", "Together these used 1.7 vCPU-hours."]}}